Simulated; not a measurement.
{"material": "amorphous BaSiO₃ on Si", "family": "amorphous insulators on silicon, germanium and other cubic channels", "design": {"channel": "Si", "host": "Ba", "guest": "Si", "share": 0.5, "nitrogen": 0}, "what": "one cell of amorphous BaSiO₃", "formula": "Ba21O63Si21", "method": "Quenched from the melt with the learned potential PET-MAD, which also gave the vibrations, and relaxed with its cell in r²SCAN (our DFT code). The gap with vibrations is from one snapshot, so its difference from the gap at rest is noisy. A gap is at Γ. It passes over one filled level for every 20 anions, and up to as many empty ones that are spread over fewer than ten atoms. The optical permittivity is from r²SCAN in VASP.", "check_against_measurements": {"summary": "This method failed its check, against internal photoemission from one group on 12 channels and photoemission from seven groups on silicon. Between channels, a change in the insulator's conduction edge over the channel's valence edge was 0.68 eV off (root mean square), where 0.5 was allowed and predicting no change gives 0.70. A change of insulator was 0.69 eV off for electrons, against 0.64, and 0.87 for holes, against 0.92. Without silica, both were about twice as far off as predicting no change. Against internal photoemission, the conduction edges of insulators other than silica lay 0.5 eV too low on silicon, on average, and 0.5 eV too high on germanium. Barriers for holes were 0.7 eV too high on average, and Al₂O₃'s and HfO₂'s on silicon 0.9 to 2.3 eV too high. Nine of the alloy channels weren't compared, SiGe among them. The channel's gap, which the barrier for electrons subtracts, is unchecked, as are the density, the permittivity and the bonds.", "properties": {}}, "caveats": ["By our own rule, a cell is partly crystallised if its cations' strongest Bragg peak is over half a perfect crystal's. Glassy ones have 0.15 to 0.4 of it, and some lie between.", "The hybrid's gaps of these glasses can miss those of real films by about 2 eV either way. Silica's is 9.9 eV against a measured 8.9 (Afanas'ev and Stesmans, 2000)."], "quench_ps": 13.8, "partly_crystallised": false, "density_g_cm3": 4.078, "optical_permittivity_zz": 2.715, "gap_ev": {"r2scan": 4.493, "hse06": 5.472, "dielectric_dependent_pbe0": 7.305, "dielectric_dependent_pbe0_with_vibrations": 7.217}, "cations": {"Ba": {"anions_around": 6.714, "median_bond_angstrom": 2.751}, "Si": {"anions_around": 4.0, "median_bond_angstrom": 1.641}}, "largest_force_left_ev_angstrom": 0.054, "structure_from_learned_potential": {"lattice_angstrom": [[12.301, 0.0, 0.0], [0.0, 12.301, 0.0], [0.0, 0.0, 12.301]], "sites_fractional": [["O", 0.6831, 0.7037, 0.3054], ["Ba", 0.0269, 0.7168, 0.1733], ["Si", 0.0957, 0.4352, 0.28], ["Si", 0.0576, 0.1604, 0.5329], ["Ba", 0.7871, 0.6631, 0.8819], ["Ba", 0.481, 0.0855, 0.1641], ["O", 0.4433, 0.5824, 0.8704], ["O", 0.664, 0.9554, 0.1534], ["O", 0.6871, 0.0498, 0.3478], ["O", 0.9394, 0.1048, 0.5211], ["O", 0.7609, 0.2507, 0.3929], ["O", 0.6806, 0.5104, 0.7493], ["Si", 0.7772, 0.4312, 0.7133], ["Si", 0.3436, 0.8826, 0.7472], ["O", 0.0419, 0.2927, 0.5027], ["Si", 0.3779, 0.36, 0.5853], ["Ba", 0.5377, 0.3801, 0.8588], ["Si", 0.2494, 0.1823, 0.0346], ["Ba", 0.7933, 0.0539, 0.979], ["Ba", 0.8495, 0.4374, 0.421], ["O", 0.8133, 0.7453, 0.696], ["O", 0.0265, 0.0187, 0.9542], ["O", 0.5137, 0.579, 0.1248], ["O", 0.4638, 0.9371, 0.7706], ["O", 0.2435, 0.9293, 0.8128], ["Ba", 0.9933, 0.6491, 0.6216], ["Si", 0.7466, 0.8152, 0.6087], ["O", 0.2543, 0.3377, 0.5234], ["O", 0.3604, 0.2151, 0.2832], ["Si", 0.2242, 0.8111, 0.5513], ["O", 0.4085, 0.7655, 0.9952], ["O", 0.6693, 0.4807, 0.9944], ["Si", 0.2605, 0.8561, 0.2878], ["O", 0.5676, 0.7597, 0.8399], ["O", 0.6958, 0.7314, 0.5174], ["Si", 0.7583, 0.6249, 0.2304], ["O", 0.2493, 0.8365, 0.4224], ["Ba", 0.5324, 0.6218, 0.6407], ["Si", 0.5865, 0.8853, 0.7869], ["O", 0.128, 0.1057, 0.4348], ["O", 0.1732, 0.3256, 0.2668], ["O", 0.1367, 0.5396, 0.2166], ["O", 0.7197, 0.6612, 0.105], ["Si", 0.4471, 0.7128, 0.8834], ["Ba", 0.3008, 0.5635, 0.0756], ["O", 0.8702, 0.1618, 0.7844], ["O", 0.8178, 0.9092, 0.555], ["O", 0.5057, 0.6859, 0.42], ["O", 0.0195, 0.6611, 0.8149], ["Ba", 0.9903, 0.9237, 0.4192], ["Si", 0.1327, 0.3894, 0.52], ["O", 0.1021, 0.8481, 0.5827], ["O", 0.7048, 0.2377, 0.909], ["O", 0.6091, 0.2303, 0.2394], ["Si", 0.7871, 0.2571, 0.8112], ["Ba", 0.2589, 0.5581, 0.7455], ["O", 0.2368, 0.6833, 0.5743], ["Ba", 0.5343, 0.383, 0.3654], ["Si", 0.7534, 0.9919, 0.2405], ["O", 0.1103, 0.459, 0.6269], ["O", 0.7239, 0.3042, 0.6972], ["O", 0.1086, 0.4681, 0.413], ["Ba", 0.2309, 0.8962, 0.0182], ["O", 0.357, 0.9442, 0.2656], ["O", 0.797, 0.1236, 0.2066], ["O", 0.2979, 0.7415, 0.2303], ["O", 0.2906, 0.2953, 0.0919], ["O", 0.3678, 0.3721, 0.7162], ["O", 0.8596, 0.922, 0.2569], ["O", 0.3439, 0.0999, 0.0114], ["Ba", 0.0613, 0.321, 0.7812], ["Si", 0.7104, 0.1777, 0.2986], ["Ba", 0.3087, 0.598, 0.3912], ["Si", 0.0609, 0.6091, 0.9297], ["O", 0.4511, 0.2627, 0.5364], ["O", 0.9512, 0.5864, 0.0036], ["O", 0.1489, 0.1216, 0.1073], ["O", 0.1115, 0.1523, 0.6513], ["O", 0.961, 0.2112, 0.0352], ["O", 0.4165, 0.4785, 0.5381], ["O", 0.3181, 0.8848, 0.6156], ["O", 0.1398, 0.8874, 0.2453], ["O", 0.3667, 0.7525, 0.7792], ["Ba", 0.0103, 0.175, 0.2667], ["Ba", 0.8684, 0.4021, 0.0624], ["Ba", 0.5117, 0.784, 0.1913], ["Si", 0.6334, 0.6619, 0.4225], ["O", 0.1388, 0.6956, 0.9966], ["O", 0.8772, 0.6144, 0.2742], ["O", 0.6621, 0.5369, 0.4466], ["O", 0.1594, 0.2012, 0.9334], ["O", 0.9767, 0.3865, 0.2551], ["O", 0.701, 0.501, 0.2118], ["Ba", 0.7451, 0.1055, 0.5702], ["Ba", 0.3301, 0.1031, 0.4609], ["O", 0.1319, 0.4984, 0.9062], ["O", 0.3591, 0.4313, 0.2482], ["Ba", 0.0435, 0.9789, 0.7431], ["Si", 0.6348, 0.5474, 0.0985], ["Si", 0.3016, 0.3167, 0.2281], ["Si", 0.0595, 0.1342, 0.0026], ["O", 0.6701, 0.9511, 0.8573], ["O", 0.6316, 0.8639, 0.6628], ["O", 0.8612, 0.4727, 0.6262], ["O", 0.848, 0.3819, 0.8244]]}, "structure_after_r2scan": {"lattice_angstrom": [[11.986, 0.105, -0.347], [0.105, 12.112, -0.25], [-0.347, -0.25, 12.586]], "sites_fractional": [["O", 0.692, 0.7078, 0.3217], ["Ba", 0.0276, 0.7195, 0.1732], ["Si", 0.0956, 0.4273, 0.2759], ["Si", 0.0592, 0.1595, 0.5344], ["Ba", 0.774, 0.6651, 0.8918], ["Ba", 0.4775, 0.0729, 0.1594], ["O", 0.4364, 0.5969, 0.8753], ["O", 0.6665, 0.9438, 0.1441], ["O", 0.6894, 0.032, 0.3398], ["O", 0.937, 0.1049, 0.5269], ["O", 0.7557, 0.2395, 0.3944], ["O", 0.6772, 0.5192, 0.7463], ["Si", 0.7692, 0.4281, 0.7162], ["Si", 0.3275, 0.8995, 0.7482], ["O", 0.0475, 0.2892, 0.4912], ["Si", 0.3959, 0.3673, 0.5677], ["Ba", 0.5366, 0.3927, 0.8552], ["Si", 0.2505, 0.1806, 0.0212], ["Ba", 0.7841, 0.0591, 0.9906], ["Ba", 0.8605, 0.4234, 0.4188], ["O", 0.8084, 0.7618, 0.722], ["O", 0.0162, 0.0135, 0.9439], ["O", 0.516, 0.5855, 0.131], ["O", 0.4513, 0.9539, 0.7705], ["O", 0.2249, 0.9503, 0.8075], ["Ba", 0.9576, 0.6454, 0.623], ["Si", 0.741, 0.8237, 0.6277], ["O", 0.2639, 0.3344, 0.5202], ["O", 0.3736, 0.2136, 0.2771], ["Si", 0.2249, 0.802, 0.5493], ["O", 0.4147, 0.7844, 0.0017], ["O", 0.6708, 0.4935, 0.9986], ["Si", 0.2482, 0.8655, 0.2937], ["O", 0.5601, 0.7745, 0.841], ["O", 0.7109, 0.7288, 0.5328], ["Si", 0.7693, 0.6305, 0.2458], ["O", 0.2323, 0.83, 0.4217], ["Ba", 0.5092, 0.6257, 0.6314], ["Si", 0.5764, 0.8973, 0.7855], ["O", 0.1301, 0.0912, 0.4462], ["O", 0.1808, 0.3187, 0.262], ["O", 0.1329, 0.5306, 0.2132], ["O", 0.7264, 0.6698, 0.1236], ["Si", 0.4419, 0.7295, 0.8884], ["Ba", 0.2992, 0.5591, 0.0731], ["O", 0.8728, 0.1658, 0.7853], ["O", 0.8139, 0.9188, 0.5821], ["O", 0.5127, 0.6919, 0.4254], ["O", 0.0195, 0.6333, 0.8088], ["Ba", 0.9791, 0.9147, 0.4309], ["Si", 0.1391, 0.3887, 0.5129], ["O", 0.0959, 0.8146, 0.5809], ["O", 0.7122, 0.246, 0.9176], ["O", 0.6263, 0.2113, 0.2184], ["Si", 0.786, 0.2596, 0.8186], ["Ba", 0.2449, 0.5749, 0.7483], ["O", 0.2772, 0.6811, 0.5702], ["Ba", 0.5503, 0.3756, 0.3532], ["Si", 0.7587, 0.9675, 0.2385], ["O", 0.1107, 0.4635, 0.6152], ["O", 0.7077, 0.3021, 0.71], ["O", 0.1147, 0.4639, 0.4066], ["Ba", 0.2203, 0.8941, 0.0032], ["O", 0.3535, 0.9481, 0.2897], ["O", 0.8194, 0.0959, 0.222], ["O", 0.2784, 0.7506, 0.2269], ["O", 0.2903, 0.293, 0.088], ["O", 0.3941, 0.4121, 0.6914], ["O", 0.8566, 0.8812, 0.2596], ["O", 0.3508, 0.1018, 0.9945], ["Ba", 0.0546, 0.3333, 0.7715], ["Si", 0.7206, 0.159, 0.2953], ["Ba", 0.3085, 0.5989, 0.3777], ["Si", 0.06, 0.5999, 0.9292], ["O", 0.4697, 0.2589, 0.5367], ["O", 0.9508, 0.5852, 0.9999], ["O", 0.1589, 0.111, 0.0901], ["O", 0.112, 0.1634, 0.6539], ["O", 0.9574, 0.2036, 0.0431], ["O", 0.4308, 0.4716, 0.5003], ["O", 0.3039, 0.8946, 0.6177], ["O", 0.1269, 0.9125, 0.2515], ["O", 0.3491, 0.7713, 0.7914], ["Ba", 0.0412, 0.1464, 0.2591], ["Ba", 0.8718, 0.4012, 0.063], ["Ba", 0.5077, 0.7854, 0.2083], ["Si", 0.6436, 0.6629, 0.4322], ["O", 0.1363, 0.6969, 0.992], ["O", 0.8936, 0.6173, 0.2899], ["O", 0.6763, 0.5354, 0.4442], ["O", 0.1469, 0.2027, 0.9281], ["O", 0.9753, 0.3729, 0.2523], ["O", 0.7115, 0.5042, 0.2154], ["Ba", 0.7354, 0.1184, 0.5701], ["Ba", 0.3414, 0.1002, 0.4598], ["O", 0.1413, 0.49, 0.9166], ["O", 0.3672, 0.4311, 0.2403], ["Ba", 0.0183, 0.9905, 0.7319], ["Si", 0.6408, 0.5561, 0.1064], ["Si", 0.3089, 0.3142, 0.2213], ["Si", 0.0542, 0.1304, 0.9943], ["O", 0.6664, 0.9685, 0.85], ["O", 0.6148, 0.8651, 0.6636], ["O", 0.855, 0.4484, 0.6287], ["O", 0.8452, 0.3872, 0.8289]]}, "run_times": ["r²SCAN and HSE06 on the channel's crystal in our DFT code (8 atoms): 26 s on 16 vCPUs (Intel Xeon).", "melt, quench and vibrations of the glass with PET-MAD, 6 runs (105 atoms): 1,019 to 1,570 s each on 4 vCPUs (AMD EPYC, Intel Xeon).", "r²SCAN relaxation of the glass in our DFT code, 6 runs (105 atoms): 133 to 418 s each on 16 vCPUs (AMD EPYC).", "levels of the glass in our DFT code, once with HSE06 and twice with dielectric-dependent PBE0, 6 runs (105 atoms): 228 to 705 s each on 16 vCPUs (AMD EPYC, Intel Xeon).", "melt and quench of the insulator on the channel with PET-MAD, 10 runs (219 atoms): 953 to 1,199 s each on 16 vCPUs (AMD EPYC, Intel Xeon).", "r²SCAN relaxation of the stack in our DFT code, 10 runs (219 atoms): 134 to 570 s each on 16 vCPUs (AMD EPYC, Intel Xeon)."]}